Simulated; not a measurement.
{"formula": "La4Pd3Sb8", "space_group": "P-4m2", "property": "plasma frequency and Fermi velocity", "method": {"name": "r²SCAN+rVV10", "program": "The DFT code and BoltzTraP2 26.3.1", "known_error": "In our tests on 28 metals, its plasma frequencies missed the measured ones by 13% in the median and were mostly too high, most of all in the magnets Fe and FeSn, at 1.7 and 2.6 times the measured."}, "notes": ["BoltzTraP2 interpolated the bands from 2310 irreducible k-points. The sums over the Fermi surface are at 300 K, without spin–orbit coupling. The plasma frequency is Drude's, unscreened. All electrons are taken to have one mean free path λ, which isn't calculated. Correlations that make electrons heavier are left out."], "structure": {"cell": {"a": 4.488, "c": 20.042}, "sites": [["La", "2g", 0, 0.5, 0.1267], ["La", "2g", 0, 0.5, 0.6181], ["Pd", "1a", 0, 0, 0], ["Pd", "1b", 0.5, 0.5, 0], ["Pd", "1c", 0.5, 0.5, 0.5], ["Sb", "2e", 0, 0, 0.2528], ["Sb", "2f", 0.5, 0.5, 0.2535], ["Sb", "2g", 0, 0.5, 0.4335], ["Sb", "2g", 0, 0.5, 0.9271]], "relaxed_in": "r²SCAN+rVV10", "starting_structure": "a calculated one from the Alexandria database"}, "values": {"plasma_frequency_eV": 3.36, "rms_fermi_velocity_1e5_m_per_s": 4.17, "resistivity_times_mean_free_path_1e-16_ohm_m2": 20.5, "lowest_plasma_frequency_eV": 1.02, "highest_plasma_frequency_eV": 4.05, "resistivity_times_mean_free_path_along_best_axis_1e-16_ohm_m2": 14.2, "resistivity_times_mean_free_path_along_worst_axis_1e-16_ohm_m2": 181}, "ground_state": {"method": "r²SCAN+rVV10", "program": "dft", "energy_above_hull_meV_per_atom": 24, "magnetic_order": "none"}, "notes_on_the_results": {"notes": ["The plasma frequency is 4.05 eV in the ab plane and 1.02 along c, with a root mean square of 3.36. On their own k-mesh, these sums have 0.67 states per eV and atom at the Fermi level.", "The resistivity times λ is 14.2 × 10⁻¹⁶ Ω m² in the ab plane and 181 along c, with a harmonic mean of 20.5."]}, "run_times": {"this_property": ["r²SCAN+rVV10 single point with band energies, 13 runs (15 atoms, 128 k-points): from 25 s (bands at 40 k-points) to 2.6 min (bands at 904 k-points) on 16 vCPUs (AMD EPYC), summing to 22 min.", "BoltzTraP2, band interpolation and Boltzmann transport, 6 runs (15 atoms): from 4 s (10 bands, 40 irreducible k-points) to 46 s (10 bands, 2,310 irreducible k-points) on 4 vCPUs (AMD EPYC), summing to 72 s.", "Together these used 5.9 vCPU-hours."]}}